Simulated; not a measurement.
{"formula": "Ca2Pd4AgGa3", "space_group": "P-4m2", "property": "orbital make-up of the electronic states", "method": {"name": "r²SCAN, with Löwdin's projections of the states", "program": "our DFT code", "known_error": "In our tests on 61 crystals, our DFT code and VASP agreed within 0.05 eV on a centre and 1 point on a share nine times in ten, but another choice of orbitals often changes a share by 10 to 60% of itself, and typically moves a centre by 0.1 eV, or by 0.3 for an early metal's d and 0.7 for a metal's p."}, "notes": ["Our DFT code projects the states on free atoms' orbitals, made orthogonal by Löwdin's method, and our own script averages over energy, so counts and shares are approximate.", "A shell's centre is the mean energy of the middle 80% of its filled states, over all its element's atoms, and its marks are the means around their 10% and 90% points. Its count includes its share of the bonds, so a formally empty shell has one too.", "Energies are from the Fermi level, and states are counted down to −12 eV, or −17 for Ga 4s and Ga 4p. A shell may have gaps between its marks, so its centre is a mean and needn't be a level. Weight in a distant band can pull a mark far out, and the centre too.", "Densities of states are of both spins, and are converged to about 5%, except beside narrow peaks and in dips. Those at the Fermi level are averaged over about 0.1 eV, so beside a steep edge they take in its tail.", "The rest of the states lies in shells that aren't named, such as most elements' outer s, or in no orbital, as between the atoms. Most metals' empty p shells aren't projected on, so their neighbours' counts and shares take in part of that weight.", "The empty d shell of Ca is projected on for the shares, and not for the counts.", "The d shell of Ca is wide enough to take in part of the neighbours' states, so its weight at the Fermi level can be too high."], "structure": {"cell": {"a": 4.109, "c": 11.219}, "sites": [["Ca", "2g", 0, 0.5, 0.2554], ["Pd", "1a", 0, 0, 0], ["Pd", "1b", 0.5, 0.5, 0], ["Pd", "2g", 0, 0.5, 0.6533], ["Ag", "1c", 0.5, 0.5, 0.5], ["Ga", "1d", 0, 0, 0.5], ["Ga", "2g", 0, 0.5, 0.8713]], "relaxed_in": "r²SCAN", "starting_structure": "a calculated one from the Alexandria database"}, "values": {"filled_shells": {"Pd 4d": {"electrons_per_atom": 9.4, "centre_eV": -3.32, "lower_mark_eV": -4.9, "upper_mark_eV": -2.2}, "Ag 4d": {"electrons_per_atom": 9.8, "centre_eV": -4.99, "lower_mark_eV": -5.5, "upper_mark_eV": -2.8}, "Ga 4s": {"electrons_per_atom": 1.4, "centre_eV": -6.49, "lower_mark_eV": -8.2, "upper_mark_eV": -1.4}, "Ga 4p": {"electrons_per_atom": 2.3, "centre_eV": -2.88, "lower_mark_eV": -5.2, "upper_mark_eV": -0.4}}, "states_at_the_fermi_level_per_eV_per_atom": 0.37, "mean_states_per_eV_per_atom_in_ranges_from_the_fermi_level": {"−1.5 to 0 eV": 0.34, "−0.3 to 0 eV": 0.4, "0 to 0.3 eV": 0.38, "0 to 1.5 eV": 0.45}, "shares_at_the_fermi_level_percent": {"Ga 4p": 42, "Pd 4d": 19, "Ca 3d": 17, "Ga 4s": 6, "Ag 4d": 2, "the rest": 14}, "states_at_the_fermi_level_per_eV_per_atom_of_its_element": {"Ca 3d": 0.3, "Pd 4d": 0.17, "Ag 4d": 0.063, "Ga 4s": 0.076, "Ga 4p": 0.52}}, "ground_state": {"method": "r²SCAN", "program": "our DFT code", "energy_above_hull_meV_per_atom": 59, "magnetic_order": "none"}, "notes_on_the_results": {"notes": ["Within 1.5 eV of the Fermi level the density of states, per eV and atom and averaged over about 0.1 eV, is highest (0.50) at +1.35 eV. Within 1.5 eV of the Fermi level it is lowest (0.23) at −0.80 eV."]}, "run_times": {"this_property": ["Our DFT code, r²SCAN single point with density of states, 2 runs (10 atoms, 324 k-points, 1,536-point k-mesh for the density of states): 28 to 30 s each on 16 vCPUs (AMD EPYC).", "Of these, the runs added for the analysis of the shells (methods run: r²SCAN) used 7.5 vCPU-minutes.", "Of these, the runs added for the analysis of the Fermi level (methods run: r²SCAN) used 8.0 vCPU-minutes.", "A calculation may also rest on runs that weren't added for it."]}}